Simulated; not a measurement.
{"formula": "CrF4", "space_group": "P4_2/mnm", "property": "band gap and magnetic moments under pressure", "method": {"name": "r²SCAN+U+rVV10 (U = 1 eV on Cr), from cells of slightly less and more volume with the shape and atoms relaxed, at 0 K", "program": "dft", "known_error": "In our tests of r²SCAN on nine mostly stiff crystals without moments, the gap's dE/d ln V was on average 1.0 eV from the measured one and its dE/dP 7 meV per GPa, though a soft crystal's error per GPa can be many times that, and those tests say nothing of a magnet's slopes."}, "notes": ["Its molecules, chains or layers are only weakly bound to one another, so the modulus, and any slope per GPa, is rough.", "The remaining notes are on the crystal's structure and ground state.", "A real form can lie above another if it is made at high pressure or temperature. DFT can also misrank two forms, as r²SCAN puts rutile above anatase, and hcp Co above bcc.", "In our tests on five chlorides and bromides, the gap in r²SCAN with a U was up to 1.5 eV too narrow. We have tested no fluoride, whose gap may be several eV too narrow.", "r²SCAN+U+rVV10 can choose the wrong magnetic order, or give one to a crystal that really has none."], "caution": "Some of these results are doubtful; see the notes after them.", "structure": {"cell": {"a": 7.936, "c": 3.78}, "sites": [["Cr", "4f", 0.1388, 0.1388, 0], ["F", "4g", 0.1029, 0.8971, 0], ["F", "4g", 0.3695, 0.6305, 0], ["F", "8i", 0.1122, 0.3511, 0]], "relaxed_in": "r²SCAN+U+rVV10 (U = 1 eV on Cr)", "starting_structure": "a calculated one from the Materials Project"}, "values": {"gap_slope_with_pressure_meV_per_GPa": -9.1, "gap_slope_with_log_volume_eV": 0.2, "least_direct_gap_slope_with_log_volume_eV": 0.22, "log_moment_slope_with_log_volume": 0.03, "hydrostatic_bulk_modulus_GPa": 22.4}, "ground_state": {"method": "r²SCAN+U+rVV10", "program": "dft", "energy_above_hull_meV_per_atom": 10, "band_gap_eV": 1.5, "magnetic_order": "antiferromagnetic"}, "notes_on_the_results": {"notes": ["With 2% less and more volume (steps of 0.02 in ln V), and the shape and atoms relaxed, in the same magnetic order, the pressure changes by +0.49 and −0.40 GPa, which is a bulk modulus of 22.4 GPa. Each 1% of volume changes a by 0.48% and c by 0.04%.", "The r²SCAN+U+rVV10 gap changes by −4 meV when squeezed and by +4 meV when stretched, so dE/d ln V is 0.20 eV and dE/dP is −9.1 meV per GPa.", "The gap stays direct, so the least direct gap has nearly the same slope.", "The integral of the spin density's size, which is 0.44 μB per atom, changes by −0.06% when squeezed and by +0.05% when stretched, so d ln m/d ln V is 0.03.", "A slope of under 1 eV in the volume is within the method's error, so even its sign is unsure.", "The remaining notes are on the crystal's structure and ground state.", "The crystal lies 10 meV per atom above another structure of this formula, a measured one (COD 1535142) in space group C2/c."]}, "run_times": {"this_property": ["r²SCAN+U+rVV10 relaxation in a fixed cell, 5 runs (40 atoms, 5×5×5 k-mesh, spin-polarised): from 26 s (1 step) to 93 s (6 steps) on 16 vCPUs (AMD EPYC), summing to 4.8 min.", "r²SCAN+U+rVV10 single point with band energies, 3 runs (40 atoms, 5×5×5 k-mesh, bands at 28 k-points, spin-polarised): 43 to 54 s each on 16 vCPUs (AMD EPYC), summing to 2.4 min.", "Together these used 1.9 vCPU-hours."]}}